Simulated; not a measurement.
{"film": "amorphous In–Zn oxide (In:Zn = 2:1)", "defect": "one added H", "method": "Plane-wave PAW DFT in VASP 6.6.1, with the potentials In_d, Ga_d_GW, Zn, O and H, at 450 eV, in a periodic amorphous cell of about 72 metal atoms, made self-consistent at the one k-point (¼, ¼, ¼). Each run begins with a rough one in PBEsol, which in a charged cell gives a BRMIX warning, as it starts from neutral atoms. Every run is a single point at a structure that r²SCAN relaxed in our DFT code, in a cell that a learned potential had quenched. A defect's structure is a minimum from a search about one site. It needn't be the lowest there, nor its charge the stable one. The cell has one defect for about 100 O, and a uniform background cancels any charge. Its O are matched to the perfect film's by the least movement, which also names any vacant site, and a distance from the defect is from the nearest of that site and its H. The O K edge is the absorption of X-rays by one O's 1s electron, in the dipole approximation, as the mean of three polarisations. The cell is made self-consistent, without spin, with a whole 1s electron or half of one taken from that O and from the cell, in the meta-GGA r²SCAN or LAK. With that density held, the empty levels are found at four special k-points. A line's energy is its level, plus the cost in total energy of the whole hole in the same functional, plus one constant for each method, which puts crystalline ZnO's highest peak at 537.6 eV, the median of seven published spectra, which span 1.1 eV. Lines are Gaussians, 1 eV wide at half height, and there are no vibrations or excitations of a second electron. Everything is for 528 to 548 eV. The edge is where the cross-section first reaches 0.25 Mb, the mean energy is weighted by it, and a peak is a maximum that stands out by 3% of the highest. An initial-state shift is the depth of r²SCAN's 1s level with no hole, less the mean in the perfect cell. For that, the levels of the half of the atoms that lie furthest from the defect are aligned with the perfect cell's. The O is the hydroxyl's, or at a vacancy the one within 4 Å whose level the vacancy changes most, up or down. It's compared with the O at the same site of the perfect film. A film's spectrum would be the mean over all its O. The initial-state shifts aren't corrected for the charged defect's periodic images or background. In, Ga and Zn count as bonded to O within 2.65, 2.35 and 2.5 Å, and to H within 2.45, 2.2 and 2.25, and H to O within 1.3.", "film's_making": "The film is modelled by 8 cubic, periodic and stoichiometric cells of 168 atoms, with no surface and no hydrogen of their own. A learned potential cooled each from a melt, at 30 K/ps from 1,900 to 700 K, at no pressure. Most compositions were cooled more slowly, but those like this one then tend to crystallise. r²SCAN relaxed the cells to zero pressure, though a cube keeps a shear stress of about 1 GPa, and aged them: it put a vacancy (neutral, and +2) or a proton at each O, or a hydride beside each metal atom, relaxed, undid that and relaxed again, and kept any form that was over 0.04 eV lower with no O–O or metal–metal bond. A wider search can still find lower ones. A sputtered or ALD film isn't made so, and its structure may differ.", "known_errors": "At three sites in r²SCAN with a whole hole, a 3×3×3 mesh in place of the four k-points changed the cross-section by 1% on average, and moved the edge and peaks by at most 0.1 eV, though a faint peak can come or go. No larger cell was tried, and no second code has repeated a spectrum.", "lab_check": "Six measured peaks of crystalline β-Ga₂O₃, In₂O₃ and Mg(OH)₂ were compared with our nearest ones. On the scale that we had fixed beforehand, from the highest peaks of ZnO and MgO, r²SCAN's with a whole hole were 1.0 eV off on average, or 30% of the peaks' spacing, which misses our bar of 15%. That matched different peaks of MgO, so after seeing the spectra we set the scale here on ZnO alone. On it the miss is 0.5 eV (15%) with a whole hole in either functional, which is no fresh test. Half a hole does as well on the oxides, but gives no separate first peak in the hydroxide. The heights weren't checked, and we found no measured spectrum of a film like these or of a defect.", "series": "O K edges: added H atoms in amorphous In–Zn oxide (In:Zn = 2:1)", "cell": {"name": "cell 8, site 97", "atoms_with_no_defect": "In48 Zn24 O96", "side_Å": 13.08, "film's_density_g/cm³": 6.48}, "charge": "+1", "hydrogen_is": "a hydroxyl", "atoms_within_4_Å_of_the_defect_or_described_below,_by_their_numbers_in_this_cell,_xyz_in_Å": "H 168: 0.00 0.00 0.00; O 97: 0.79 -0.03 0.59; O 103: -1.44 -0.07 -1.14; In 25: 0.54 1.50 2.10; In 32: 2.48 -0.66 -0.63; O 160: -1.44 1.74 1.46; In 29: 0.43 -1.94 1.89; Zn 70: -0.23 -0.29 -2.73; O 165: -1.61 -1.76 1.40; O 164: 1.36 -1.20 -2.24; Zn 66: -1.87 -2.15 -0.47; In 17: -2.28 1.92 -0.53; O 92: 1.55 -2.67 0.15; Zn 65: -2.42 -0.01 2.04; O 111: 0.41 -0.45 3.40; O 121: 1.38 3.12 0.93; O 101: 2.99 1.12 -1.71; O 156: -1.06 3.28 -1.57; Zn 49: 2.63 2.71 -0.63; In 47: 0.97 -3.24 -1.95; O 166: -1.02 -3.56 -1.42; In 37: -3.07 -0.52 -2.47", "about_this_form": ["A wider search in r²SCAN has since found a lower form at this site and charge."], "O": "atom 97", "is": "a hydroxyl's O", "neighbours_(and_how_many_O_each_metal_has)": "In at 2.16 Å (6 O), In at 2.17 Å (5 O), In at 2.33 Å (5 O); H at 0.990 Å", "from_the_defect_Å": 0.99, "in_the_perfect_film": "In at 2.04 Å (6 O), In at 2.05 Å (5 O), In at 2.11 Å (5 O)", "moved_from_there_Å": 0.36, "initial-state_shift_in_r²SCAN_eV": 1.25, "of_which_the_change_from_the_perfect_film_eV": 1.71, "absorption_in_the_perfect_film": {"cross-section_in_Mb_at_every_0.5_eV_from_528_eV": {"r²SCAN, whole hole": "0.00 0.00 0.00 0.00 0.01 0.05 0.12 0.23 0.41 0.64 0.76 0.70 0.59 0.58 0.65 0.77 0.92 0.99 0.93 0.80 0.74 0.68 0.65 0.61 0.57 0.50 0.42 0.39 0.38 0.35 0.32 0.29 0.26 0.25 0.26 0.27 0.29 0.30 0.32 0.35 0.37", "r²SCAN, half a hole": "0.00 0.00 0.00 0.02 0.05 0.10 0.17 0.27 0.44 0.61 0.68 0.65 0.60 0.61 0.69 0.82 0.99 1.09 1.02 0.96 0.92 0.92 0.90 0.84 0.75 0.66 0.58 0.53 0.49 0.44 0.40 0.34 0.31 0.30 0.30 0.32 0.32 0.33 0.36 0.39 0.39", "LAK, whole hole": "0.00 0.00 0.00 0.00 0.01 0.05 0.13 0.24 0.40 0.62 0.73 0.70 0.61 0.60 0.64 0.75 0.92 0.96 0.88 0.77 0.72 0.65 0.62 0.60 0.55 0.49 0.42 0.38 0.37 0.35 0.31 0.28 0.26 0.25 0.26 0.27 0.29 0.30 0.31 0.34 0.35"}, "peaks_in_eV_(and_Mb)": {"r²SCAN, whole hole": "533.0 (0.76), 536.5 (0.99)", "r²SCAN, half a hole": "533.0 (0.68), 536.5 (1.09)", "LAK, whole hole": "533.1 (0.74), 536.4 (0.96)"}, "edge_eV": {"r²SCAN, whole hole": 531.56, "r²SCAN, half a hole": 531.42, "LAK, whole hole": 531.54}, "mean_energy_eV": {"r²SCAN, whole hole": 538.26, "r²SCAN, half a hole": 538.47, "LAK, whole hole": 538.24}}, "absorption_with_the_defect": {"cross-section_in_Mb_at_every_0.5_eV_from_528_eV": {"r²SCAN, whole hole": "0.00 0.00 0.00 0.00 0.00 0.00 0.00 0.00 0.00 0.02 0.07 0.19 0.35 0.57 0.74 0.76 0.76 0.88 1.06 1.25 1.43 1.46 1.43 1.20 0.84 0.60 0.55 0.58 0.56 0.49 0.40 0.34 0.33 0.31 0.26 0.25 0.25 0.25 0.26 0.26 0.26", "r²SCAN, half a hole": "0.00 0.00 0.00 0.00 0.00 0.00 0.00 0.01 0.02 0.06 0.12 0.21 0.34 0.52 0.62 0.60 0.54 0.59 0.74 0.94 1.09 1.12 1.23 1.56 1.58 1.23 1.07 1.04 0.91 0.72 0.57 0.51 0.47 0.39 0.34 0.32 0.31 0.31 0.32 0.31 0.29", "LAK, whole hole": "0.00 0.00 0.00 0.00 0.00 0.00 0.00 0.00 0.00 0.02 0.06 0.16 0.31 0.50 0.70 0.79 0.83 0.91 1.07 1.23 1.42 1.45 1.38 1.17 0.82 0.59 0.52 0.55 0.56 0.50 0.42 0.35 0.32 0.32 0.28 0.25 0.25 0.25 0.25 0.26 0.26"}, "peaks_in_eV_(and_Mb)": {"r²SCAN, whole hole": "538.5 (1.46)", "r²SCAN, half a hole": "535.1 (0.62), 539.7 (1.65)", "LAK, whole hole": "538.3 (1.46)"}, "edge_eV": {"r²SCAN, whole hole": 533.71, "r²SCAN, half a hole": 533.68, "LAK, whole hole": 533.81}, "mean_energy_eV": {"r²SCAN, whole hole": 539.27, "r²SCAN, half a hole": 539.95, "LAK, whole hole": 539.3}}, "change_from_the_perfect_film_eV": {"edge": {"r²SCAN, whole hole": 2.15, "r²SCAN, half a hole": 2.26, "LAK, whole hole": 2.27}, "mean energy": {"r²SCAN, whole hole": 1.0, "r²SCAN, half a hole": 1.48, "LAK, whole hole": 1.06}}, "run_times": ["r²SCAN ground state, with core levels and field gradients, in VASP, 2 runs (168 to 169 atoms): 661 to 753 s each on 16 vCPUs (AMD EPYC, Intel Xeon).", "r²SCAN single point with a core hole, and its absorption at that density, in VASP, 2 runs (168 to 169 atoms): 1,990 to 2,844 s each on 16 vCPUs (Intel Xeon).", "r²SCAN single point with half a core hole, and its absorption at that density, in VASP, 2 runs (168 to 169 atoms): 1,759 to 2,092 s each on 16 vCPUs (AMD EPYC, Intel Xeon).", "LAK single point with a core hole, and its absorption at that density, in VASP, 2 runs (168 to 169 atoms): 1,283 to 1,636 s each on 16 vCPUs (AMD EPYC, Intel Xeon).", "LAK ground state, with core levels and field gradients, in VASP, 2 runs (168 to 169 atoms): 877 to 920 s each on 16 vCPUs (AMD EPYC)."]}